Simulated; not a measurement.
{"formula": "Ra2MnBr6", "space_group": "P2_1/c", "property": "magnetic ordering temperature, exchange couplings and magnons", "method": {"name": "r²SCAN+U+rVV10 (U = 1.7 eV on Mn) fit to collinear orders' energies, with a classical Monte Carlo", "program": "The DFT code and UppASD 6.0.2", "known_error": "On oxides and fluorides with a U it was mostly too low, and came within a quarter of the measured ordering temperature for 7 of 9 in our first test but only 1 of 11 in a second, where it gave 0.1 to 2 times the measured one, and it was far too high for a ferromagnetic iodide."}, "notes": ["These values belong to the calculated collinear order, which may well not be the real one, and another order would have others.", "The couplings are from the energies of collinear orders, with the relaxed crystal held. 13 runs were made, in cells of up to 36 atoms. The k-meshes have 12 to 24 points.", "The magnons are from linear spin-wave theory without anisotropy.", "The Curie–Weiss temperature is much rougher than an ordering temperature, and can have the wrong sign where couplings compete.", "A coupling's neighbours are the number of such pairs that an atom of its first site has, on average.", "With the same couplings, quantum spins S would have mean-field and Curie–Weiss temperatures (S + 1)/S times as large as these classical ones.", "With a U the couplings and magnons may still be too strong. Classical spins order too low, which can hide that in the temperature.", "The values leave out spin–orbit coupling.", "The remaining notes are on the crystal's structure and ground state.", "Nearly all the compounds of Ra from which the hull is built are copies of like elements' compounds, so a missing competing phase is likelier than usual.", "In our tests on five chlorides and bromides, the gap in r²SCAN with a U was up to 1.5 eV too narrow.", "r²SCAN+U+rVV10 can choose the wrong magnetic order, or give one to a crystal that really has none."], "values": {"neel_temperature_K": 2.2, "mean_field_temperature_K": 2.9, "curie_weiss_temperature_K": -3.8, "model_keeps_the_order": true, "magnon_bandwidth_meV": 0.35, "fastest_magnon_speed_km_per_s": 0.27, "slowest_magnon_speed_km_per_s": 0.17, "mean_spins_with_what_they_induce_μB": {"Mn": 5.0}, "chief_couplings": [{"pair": "Mn–Mn", "distance_Å": 7.03, "neighbours": 2, "spins": "parallel", "J_meV": -0.01}, {"pair": "Mn–Mn", "distance_Å": 7.45, "neighbours": 4, "spins": "opposed", "J_meV": -0.11}, {"pair": "Mn–Mn", "distance_Å": 7.57, "neighbours": 4, "spins": "opposed", "J_meV": -0.11}, {"pair": "Mn–Mn", "distance_Å": 8.35, "neighbours": 2, "spins": "parallel", "J_meV": -0.05}]}, "structure": {"cell": {"a": 7.03, "b": 8.354, "c": 12.628, "beta": 125.24}, "sites": [["Ra", "4e", 0.1992, 0.0994, 0.7423], ["Mn", "2a", 0, 0, 0], ["Br", "4e", 0.1253, 0.2082, 0.4567], ["Br", "4e", 0.2788, 0.6696, 0.4589], ["Br", "4e", 0.3328, 0.0138, 0.2528]], "relaxed_in": "r²SCAN+U+rVV10 (U = 1.7 eV on Mn)", "starting_structure": "a guess, made by putting other elements into another crystal's structure, with its cell estimated from like compounds, by learned potentials and a fit to DFT's volumes"}, "ground_state": {"method": "r²SCAN+U+rVV10", "program": "dft", "energy_above_hull_meV_per_atom": 6, "magnetic_order": "antiferromagnetic"}, "notes_on_the_results": {"notes": ["They are fitted to E = −Σ J e·e over pairs of unit vectors, so a positive J favours parallel spins. There are 4 couplings, out to 8.4 Å, which take in those of longer bonds. The fit misses the energies by 0.00 meV per spin, where those energies span 0.87 meV per spin.", "All of one atom's couplings add up to: Mn +0.76 meV. In such a sum each counts as positive where it favours this order. In the model, parallel spins lie 0.87 meV per spin above this order, with the structure held.", "In the model this order is stable against every small turn, so no spiral, canting or other order lies lower.", "The remaining notes are on the crystal's structure and ground state.", "The spins lie 7.0 Å or more apart and hardly couple, so they would be paramagnetic at all but the lowest temperatures."]}, "run_times": {"this_property": ["r²SCAN+U+rVV10 single point, 13 runs (spin-polarised): from 46 s (18 atoms, 24 k-points) to 3.1 min (36 atoms, 12 k-points) on 16 vCPUs, summing to 24 min.", "UppASD, classical Heisenberg Monte Carlo temperature scan with the model's ground state and spin waves (2 spins and 12 couplings per cell, supercells of some thousands of spins): 22 s on 16 vCPUs (AMD EPYC).", "Together these used 6.4 vCPU-hours."]}}